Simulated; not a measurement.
{"formula": "Cr2B", "space_group": "Fddd", "property": "electron–phonon coupling and superconductivity", "method": {"name": "An attempt at harmonic phonons and their coupling to the electrons by linear response in r²SCAN, without spin–orbit coupling, and then at the isotropic Eliashberg equations, with an assumed μ* of 0.13, the conventional value (arXiv:cond-mat/9604124), which we take at the phonons' root mean square energy", "program": "dft", "known_error": "In our tests on 39 superconductors it gave 0.3 to 5.5 times the measured transition temperature, and typically 1.3 times, on 20 its λ was typically 1.5 times the value inferred from experiment, and a few metals that hardly superconduct, or don't, got transitions of up to 12 K."}, "notes": ["Spin fluctuations are left out, and if they are strong here they would lower the transition, or remove it.", "In our test, V and two compounds of Ni got three to five times their measured transitions, and other crystals that are rich in V, Cr or Ni may too.", "The remaining notes are on the crystal's structure and ground state.", "r²SCAN puts the magnetic metals Cr, Fe and Co too low in energy beside many of their compounds, so one that has been made can seem unstable, most of all where that element is among its competing phases.", "r²SCAN can give a metal moments that are too large, or that the real one lacks, and can choose the wrong order."], "caution": "Some of these results are doubtful; see the notes after them.", "structure": {"origin_choice": 2, "cell": {"a": 4.228, "b": 7.338, "c": 14.582}, "sites": [["Cr", "16f", 0.125, 0.2908, 0.125], ["Cr", "16g", 0.125, 0.125, 0.5412], ["B", "16g", 0.125, 0.125, 0.2505]], "relaxed_in": "r²SCAN", "starting_structure": "a calculated one from the Materials Project"}, "values": {"electron_phonon_coupling_lambda": null, "superconducting_temperature_K": null}, "measured": ["The measured Sommerfeld coefficient is 11.11 mJ/K² per mole of formula units, from 2 to 10 K, from the heat capacity, on a polycrystal (Schoop et al., arXiv:1406.4527, 2014).", "A measured coefficient includes the enhancement of the electrons' mass by phonons and by spin fluctuations."], "ground_state": {"method": "r²SCAN", "program": "dft", "energy_above_hull_meV_per_atom": 58, "magnetic_order": "antiferromagnetic"}, "notes_on_the_results": {"notes": ["No value is given. The ground state has moments, which a run in PBEsol didn't keep, and this calculation is of the crystal without them.", "The run's numbers follow all the same. They may be far off.", "The DFT code relaxed the crystal again in r²SCAN, where its volume is 2.0% smaller. Linear response gave its harmonic phonons and their coupling to the electrons, on a mesh that stands for a supercell 12 Å wide. The electrons' smearing of 0.4 eV, with which the phonons were calculated, can hide a weak charge-density wave. For the sums over the Fermi surface, the phonons and their coupling were interpolated onto a much denser mesh.", "Coupling: λ = 0.71, with 0.83 states per eV per atom at r²SCAN's Fermi level. The density of states is averaged over much less than 0.1 eV, and a mean over that range differs from it. The phonons that couple have a logarithmic mean of 31.2 meV and a root mean square of 34.7 meV, so λ⟨ω²⟩ = 855 meV². That product goes inversely as the mass of the atoms that move, so it weighs light atoms most, and compares the strength of scattering only between crystals of like masses. The highest phonon is 84.2 meV.", "Phonons under 31.0 meV give half of λ. By wavevector, the 45% of the zone that couples most strongly gives half. The three lowest of the 36 branches give 14%. By the atoms that move, Cr gives 0.62 and B gives 0.09.", "Transition: the isotropic Eliashberg equations give 9.6 K with an assumed repulsion of μ* = 0.13 at the phonons' root mean square energy, 12.8 K with 0.10 and 6.8 K with 0.16. McMillan's formula gives 10.1 K, and Allen and Dynes's 10.4 K.", "The anisotropic equations, which let the gap vary over the Fermi surface as it can in a clean crystal, and follow the density of states away from the Fermi level, give 10.1 K. At a quarter of that temperature, the middle 90% of the states at the Fermi level have gaps of 1.25 to 1.84 meV, a spread of 38% of their mean.", "The coupling makes the electrons 1 + λ = 1.71 times as heavy, and with that their heat capacity over the temperature is γ = 9.98 mJ/(mol K²) per formula unit. The bands alone give a plasma energy of E = 2.9 eV and a Fermi speed of v = 0.19 × 10⁶ m/s, in the mean over directions. Without defects, the London penetration depth is then ħc√(1 + λ)/E = 90 nm. Mitrović's fit gives a superconducting gap of Δ = 1.49 meV for the isotropic transition, and so a coherence length of ħv/(πΔ(1 + λ)) = 15.4 nm.", "With an eighth of the points on the mesh for the Fermi surface, λ comes out within 1%, and the transition within 0.1 K. The density of states on the mesh for the Fermi surface is 8% above the converged one, so λ is probably about as much too high. The figure that is given for the states at the Fermi level is the converged one, and not the mesh's. The phonons' own mesh wasn't refined. At q = (0, 0, 1), q = (0, 1, 1), q = (0.5, 0.5, 0.5) and q = (0.5, 0.5, 1.5) in the reciprocal axes of the cell that is given, where a distortion would double the primitive cell, the phonons are merely interpolated, so an instability there could be missed.", "The remaining notes are on the crystal's structure and ground state.", "In its magnetic order, a distortion shifts atoms by up to 0.02 Å, which is averaged out in the structure that is given."]}, "run_times": {"this_property": ["r²SCAN single point, 2 runs (12 atoms): 11 s (96 k-points) and 25 s (768 k-points) on 4 vCPUs (AMD EPYC).", "r²SCAN relaxation (12 atoms, 320 k-points, 6 steps): 8 s on 16 vCPUs (AMD EPYC).", "r²SCAN DFPT electron–phonon coupling with its ground state, Boltzmann resistivity and Eliashberg equations (12 atoms, 324 k-points, 12-point q-mesh, 6,144-point fine k- and q-mesh): 3.5 h on 60 vCPUs (Intel Xeon).", "Together these used 213 vCPU-hours."]}}